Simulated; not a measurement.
{"material": "amorphous Ti₀.₆Sc₀.₄O₁.₃₁N₀.₃₃ on Si", "family": "amorphous insulators on silicon, germanium and other cubic channels", "design": {"channel": "Si", "host": "Ti", "guest": "Sc", "share": 0.4, "nitrogen": 0.2}, "what": "one periodic stack of amorphous Ti₀.₆Sc₀.₄O₁.₃₁N₀.₃₃ and Si(001), with two interfaces", "formula": "Sc18Ti27N18O70Si88", "method": "A stack is periodic, with two abrupt interfaces on Si(001), and has no native oxide, interlayer, hydrogen or fixed charge. The insulator has just enough extra anions to take the electrons of the faces' cut bonds. The insulator was melted and quenched between the faces by the learned potential PET-MAD, with every mass set to 25 u, under restraints that keep the channel whole, its back bonds free of anions, the anions apart and the film unpolarised. Then r²SCAN relaxed it for up to about eight steps at one k-point, with the channel's inner planes held, and lined up the two sides by the potentials at their atoms. The insulator's edges are medians over 6 cells of the glass alone, which PET-MAD quenched and r²SCAN relaxed. They are from PBE0 with 1/ε∞ of exact exchange, in one snapshot of PET-MAD's zero-point and 300 K vibrations. The channel's edges are HSE06's at r²SCAN's lattice, with the valence edge raised as spin–orbit coupling raises r²SCAN's. The code is our DFT code, but for the channel's lattice and spin–orbit shift and the glass's ε∞, which are VASP's.", "check_against_measurements": {"summary": "This method failed its check, against internal photoemission from one group on 12 channels and photoemission from seven groups on silicon. Between channels, a change in the insulator's conduction edge over the channel's valence edge was 0.68 eV off (root mean square), where 0.5 was allowed and predicting no change gives 0.70. A change of insulator was 0.69 eV off for electrons, against 0.64, and 0.87 for holes, against 0.92. Without silica, both were about twice as far off as predicting no change. Against internal photoemission, the conduction edges of insulators other than silica lay 0.5 eV too low on silicon, on average, and 0.5 eV too high on germanium. Barriers for holes were 0.7 eV too high on average, and Al₂O₃'s and HfO₂'s on silicon 0.9 to 2.3 eV too high. Nine of the alloy channels weren't compared, SiGe among them. The channel's gap, which the barrier for electrons subtracts, is unchecked, as are the density, the permittivity and the bonds.", "properties": {}}, "caveats": ["The potential feels no long-range field, and it sets where the ions near the interface end up, and so the interface's dipole. Melting eight pairs again in r²SCAN moved their mean barriers by up to 0.7 eV, and the standard errors leave that out.", "A stack has a gap if r²SCAN gives it over 0.3 eV at its one k-point. The others are averaged in, and the mean is unsound if they are the majority.", "By our own rule, a cell is partly crystallised if its cations' strongest Bragg peak is over half a perfect crystal's. Glassy ones have 0.15 to 0.4 of it, and some lie between.", "The hybrid's gaps of these glasses can miss those of real films by about 2 eV either way. Silica's is 9.9 eV against a measured 8.9 (Afanas'ev and Stesmans, 2000)."], "against_photoemission": "This very pair wasn't compared. In the check's TiO₂ on Si, the barrier for holes is 1.13 eV above one group's measured value. Nitrogen moves the valence edge, and this design may miss by another amount.", "this_stack": {"electron_barrier_ev": -0.173, "hole_barrier_ev": 2.85, "r2scan_gap_at_one_k_point_ev": 0.095}, "mean_of_all_stacks": {"electron_barrier_ev": 0.065, "hole_barrier_ev": 2.613, "percent_with_a_gap": 50.0}, "partly_crystallised": false, "strongest_bragg_peak_of_the_cations": 0.251, "mean_atom_of_the_channel_faces": {"bonds_to_insulator_anions": 2.0, "bonds_to_insulator_cations": 0.0, "bonds_along_the_face": 0.0, "share_with_under_four_bonds": 0.0}, "largest_force_left_ev_angstrom": 0.051, "quench_ps": 14.1, "structure_from_learned_potential": {"lattice_angstrom": [[10.88, 0.0, 0.0], [0.0, 10.88, 0.0], [0.0, 0.0, 30.12]], "sites_fractional": [["Si", 0.0209, 0.0177, 0.4466], ["Si", 0.2161, 0.2347, 0.4508], ["Si", 0.0143, 0.5506, 0.4516], ["Si", 0.2228, 0.7407, 0.4598], ["Si", 0.5162, 0.0347, 0.4535], ["Si", 0.7391, 0.2228, 0.4488], ["Si", 0.5305, 0.5135, 0.4578], ["Si", 0.7245, 0.7386, 0.4553], ["Si", 0.1175, 0.3892, 0.4088], ["Si", 0.3718, 0.1354, 0.4075], ["Si", 0.1379, 0.878, 0.4055], ["Si", 0.3697, 0.6209, 0.4155], ["Si", 0.632, 0.3775, 0.4081], ["Si", 0.8778, 0.122, 0.4026], ["Si", 0.6174, 0.8812, 0.4101], ["Si", 0.8701, 0.6417, 0.4056], ["Si", 0.0005, 0.257, 0.3614], ["Si", 0.257, 0.0045, 0.3607], ["Si", 0.004, 0.7577, 0.3612], ["Si", 0.253, 0.5019, 0.3636], ["Si", 0.5019, 0.2558, 0.3623], ["Si", 0.7472, 0.9954, 0.3613], ["Si", 0.4938, 0.748, 0.3655], ["Si", 0.7534, 0.5032, 0.3618], ["Si", 0.125, 0.125, 0.3161], ["Si", 0.375, 0.375, 0.3161], ["Si", 0.125, 0.625, 0.3161], ["Si", 0.375, 0.875, 0.3161], ["Si", 0.625, 0.125, 0.3161], ["Si", 0.875, 0.375, 0.3161], ["Si", 0.625, 0.625, 0.3161], ["Si", 0.875, 0.875, 0.3161], ["Si", 0.0, 0.0, 0.2709], ["Si", 0.25, 0.25, 0.2709], ["Si", 0.0, 0.5, 0.2709], ["Si", 0.25, 0.75, 0.2709], ["Si", 0.5, 0.0, 0.2709], ["Si", 0.75, 0.25, 0.2709], ["Si", 0.5, 0.5, 0.2709], ["Si", 0.75, 0.75, 0.2709], ["Si", 0.125, 0.375, 0.2258], ["Si", 0.375, 0.125, 0.2258], ["Si", 0.125, 0.875, 0.2258], ["Si", 0.375, 0.625, 0.2258], ["Si", 0.625, 0.375, 0.2258], ["Si", 0.875, 0.125, 0.2258], ["Si", 0.625, 0.875, 0.2258], ["Si", 0.875, 0.625, 0.2258], ["Si", 0.0, 0.25, 0.1806], ["Si", 0.25, 0.0, 0.1806], ["Si", 0.0, 0.75, 0.1806], ["Si", 0.25, 0.5, 0.1806], ["Si", 0.5, 0.25, 0.1806], ["Si", 0.75, 0.0, 0.1806], ["Si", 0.5, 0.75, 0.1806], ["Si", 0.75, 0.5, 0.1806], ["Si", 0.125, 0.125, 0.1355], ["Si", 0.375, 0.375, 0.1355], ["Si", 0.125, 0.625, 0.1355], ["Si", 0.375, 0.875, 0.1355], ["Si", 0.625, 0.125, 0.1355], ["Si", 0.875, 0.375, 0.1355], ["Si", 0.625, 0.625, 0.1355], ["Si", 0.875, 0.875, 0.1355], ["Si", 0.9991, 0.0039, 0.0885], ["Si", 0.2517, 0.2458, 0.0897], ["Si", 0.0072, 0.4947, 0.0895], ["Si", 0.2463, 0.7481, 0.0875], ["Si", 0.5012, 0.002, 0.0907], ["Si", 0.7482, 0.2482, 0.0888], ["Si", 0.4991, 0.5039, 0.088], ["Si", 0.755, 0.7424, 0.0923], ["Si", 0.1232, 0.36, 0.0427], ["Si", 0.3806, 0.127, 0.0433], ["Si", 0.1191, 0.8764, 0.042], ["Si", 0.3685, 0.6215, 0.0394], ["Si", 0.6317, 0.3821, 0.0432], ["Si", 0.8698, 0.1222, 0.0414], ["Si", 0.6251, 0.8652, 0.0511], ["Si", 0.8857, 0.6264, 0.0468], ["Si", 0.9691, 0.2695, 0.9936], ["Si", 0.2736, 0.9779, 0.0008], ["Si", 0.9773, 0.7668, 0.9949], ["Si", 0.2586, 0.468, 0.9954], ["Si", 0.4854, 0.2782, 0.9992], ["Si", 0.7622, 0.959, 0.0032], ["Si", 0.486, 0.7744, 0.0009], ["Si", 0.7833, 0.4907, 0.9991], ["N", 0.0912, 0.6677, 0.4775], ["O", 0.4478, 0.5493, 0.9017], ["Ti", 0.6801, 0.7662, 0.564], ["Ti", 0.837, 0.5793, 0.6041], ["O", 0.2714, 0.318, 0.7369], ["O", 0.5837, 0.3585, 0.6275], ["O", 0.9184, 0.6724, 0.5696], ["O", 0.1121, 0.2017, 0.8727], ["Ti", 0.6339, 0.1135, 0.9226], ["O", 0.1746, 0.7671, 0.6887], ["O", 0.2202, 0.028, 0.9543], ["O", 0.8317, 0.4403, 0.7757], ["Sc", 0.066, 0.7481, 0.8726], ["O", 0.6586, 0.0168, 0.9701], ["Ti", 0.3492, 0.0572, 0.6661], ["O", 0.0559, 0.3256, 0.551], ["N", 0.9208, 0.1409, 0.6017], ["O", 0.187, 0.4889, 0.9486], ["O", 0.4586, 0.0312, 0.6153], ["O", 0.7849, 0.0981, 0.8955], ["O", 0.3421, 0.3494, 0.8787], ["O", 0.9566, 0.5064, 0.6445], ["O", 0.2827, 0.8071, 0.5033], ["O", 0.0505, 0.8986, 0.5682], ["O", 0.6843, 0.5687, 0.8232], ["Ti", 0.318, 0.7461, 0.8122], ["N", 0.8997, 0.4046, 0.9769], ["Ti", 0.0702, 0.026, 0.6006], ["O", 0.4111, 0.1738, 0.7945], ["O", 0.3775, 0.223, 0.6588], ["O", 0.0112, 0.3075, 0.7554], ["Sc", 0.6052, 0.941, 0.649], ["O", 0.1948, 0.4085, 0.816], ["N", 0.5531, 0.0232, 0.8792], ["O", 0.6234, 0.6309, 0.464], ["O", 0.2178, 0.0598, 0.7118], ["N", 0.3163, 0.5215, 0.6859], ["O", 0.7308, 0.577, 0.958], ["Ti", 0.9105, 0.3584, 0.5262], ["Sc", 0.008, 0.5188, 0.9296], ["N", 0.8844, 0.6838, 0.7232], ["Sc", 0.5569, 0.8485, 0.7521], ["O", 0.6344, 0.2045, 0.5625], ["O", 0.6829, 0.5832, 0.5696], ["Sc", 0.386, 0.8978, 0.5443], ["N", 0.6332, 0.2964, 0.7363], ["Ti", 0.0233, 0.714, 0.7592], ["N", 0.6054, 0.0353, 0.7869], ["Ti", 0.5315, 0.15, 0.7522], ["O", 0.1608, 0.8112, 0.806], ["Sc", 0.9283, 0.4766, 0.7109], ["Ti", 0.2877, 0.5203, 0.8686], ["O", 0.5553, 0.7502, 0.9531], ["Ti", 0.2353, 0.2783, 0.5568], ["O", 0.9274, 0.409, 0.8756], ["Sc", 0.66, 0.4973, 0.7576], ["O", 0.7302, 0.5009, 0.6929], ["O", 0.9999, 0.1952, 0.9483], ["Ti", 0.271, 0.3674, 0.6647], ["Sc", 0.9763, 0.7896, 0.5203], ["O", 0.5198, 0.7835, 0.5605], ["O", 0.2207, 0.9684, 0.6371], ["Ti", 0.3323, 0.6988, 0.6905], ["O", 0.8402, 0.0792, 0.7267], ["Ti", 0.7558, 0.7332, 0.9328], ["Ti", 0.8605, 0.1268, 0.6645], ["Ti", 0.1198, 0.9264, 0.6916], ["O", 0.4616, 0.9984, 0.5015], ["Sc", 0.8334, 0.242, 0.7626], ["O", 0.8782, 0.6702, 0.8937], ["O", 0.7375, 0.8288, 0.7931], ["Ti", 0.6893, 0.3301, 0.6772], ["Sc", 0.0041, 0.3383, 0.6195], ["O", 0.0881, 0.5492, 0.752], ["Sc", 0.6193, 0.4138, 0.5595], ["O", 0.6296, 0.1293, 0.4637], ["O", 0.9281, 0.4853, 0.4901], ["O", 0.9568, 0.9428, 0.486], ["O", 0.3007, 0.0606, 0.8611], ["O", 0.6043, 0.3495, 0.8691], ["O", 0.0424, 0.6995, 0.9522], ["Sc", 0.4909, 0.7362, 0.891], ["N", 0.0625, 0.942, 0.8713], ["O", 0.1135, 0.2811, 0.675], ["Ti", 0.8436, 0.9228, 0.751], ["O", 0.3779, 0.8743, 0.9883], ["O", 0.6073, 0.6666, 0.7381], ["Sc", 0.9317, 0.2137, 0.8859], ["O", 0.8212, 0.2398, 0.827], ["N", 0.8445, 0.8438, 0.9751], ["N", 0.0156, 0.8961, 0.7462], ["O", 0.381, 0.3828, 0.982], ["O", 0.8307, 0.4044, 0.5779], ["O", 0.1149, 0.1276, 0.4642], ["Ti", 0.513, 0.2047, 0.6067], ["Sc", 0.7202, 0.9771, 0.8432], ["Ti", 0.7361, 0.695, 0.6954], ["O", 0.8099, 0.2543, 0.4958], ["O", 0.8904, 0.0015, 0.807], ["N", 0.7117, 0.9279, 0.5888], ["O", 0.7435, 0.7084, 0.634], ["Sc", 0.7617, 0.4039, 0.8452], ["O", 0.4821, 0.0313, 0.7074], ["Sc", 0.2698, 0.5008, 0.7575], ["O", 0.1359, 0.1175, 0.7892], ["Ti", 0.7542, 0.0914, 0.5826], ["O", 0.991, 0.9883, 0.6604], ["N", 0.8603, 0.2941, 0.6804], ["Ti", 0.4874, 0.3779, 0.9081], ["Ti", 0.455, 0.0213, 0.8313], ["O", 0.2971, 0.7175, 0.8751], ["O", 0.7688, 0.7757, 0.5067], ["O", 0.4584, 0.8066, 0.677], ["N", 0.9544, 0.6814, 0.8144], ["Ti", 0.7808, 0.7016, 0.8354], ["O", 0.4058, 0.2783, 0.5716], ["O", 0.2633, 0.2938, 0.4972], ["Ti", 0.0619, 0.9719, 0.8071], ["N", 0.5452, 0.2499, 0.9481], ["O", 0.3598, 0.5673, 0.8153], ["O", 0.334, 0.6958, 0.7504], ["Sc", 0.0236, 0.4781, 0.8162], ["O", 0.5238, 0.4482, 0.506], ["Ti", 0.1651, 0.0551, 0.898], ["Sc", 0.2559, 0.2338, 0.8306], ["N", 0.6835, 0.7913, 0.8791], ["O", 0.1155, 0.5636, 0.8708], ["N", 0.6936, 0.1261, 0.6448], ["O", 0.7058, 0.8735, 0.7058], ["N", 0.4516, 0.8463, 0.8161], ["O", 0.2074, 0.3859, 0.6088], ["Ti", 0.1413, 0.2187, 0.7341], ["O", 0.1903, 0.127, 0.5722]]}, "structure_after_r2scan": {"lattice_angstrom": [[10.88, 0.0, 0.0], [0.0, 10.88, 0.0], [0.0, 0.0, 30.12]], "sites_fractional": [["Si", 0.0211, 0.018, 0.4462], ["Si", 0.2143, 0.2364, 0.451], ["Si", 0.0115, 0.5526, 0.4514], ["Si", 0.2203, 0.7407, 0.4592], ["Si", 0.5154, 0.0354, 0.4524], ["Si", 0.7373, 0.2243, 0.4487], ["Si", 0.5307, 0.512, 0.457], ["Si", 0.7224, 0.737, 0.4517], ["Si", 0.1159, 0.3904, 0.4093], ["Si", 0.3703, 0.1373, 0.4078], ["Si", 0.137, 0.8782, 0.4053], ["Si", 0.368, 0.6194, 0.4161], ["Si", 0.6316, 0.3778, 0.4076], ["Si", 0.8767, 0.1226, 0.4032], ["Si", 0.6153, 0.882, 0.4089], ["Si", 0.8698, 0.6405, 0.4042], ["Si", 0.0001, 0.2565, 0.3616], ["Si", 0.2565, 0.0046, 0.3607], ["Si", 0.0044, 0.7578, 0.3607], ["Si", 0.2522, 0.5015, 0.3636], ["Si", 0.5017, 0.2551, 0.362], ["Si", 0.7471, 0.9962, 0.3611], ["Si", 0.4928, 0.7465, 0.3651], ["Si", 0.7528, 0.5024, 0.361], ["Si", 0.125, 0.125, 0.3161], ["Si", 0.375, 0.375, 0.3161], ["Si", 0.125, 0.625, 0.3161], ["Si", 0.375, 0.875, 0.3161], ["Si", 0.625, 0.125, 0.3161], ["Si", 0.875, 0.375, 0.3161], ["Si", 0.625, 0.625, 0.3161], ["Si", 0.875, 0.875, 0.3161], ["Si", 0.0, 0.0, 0.2709], ["Si", 0.25, 0.25, 0.2709], ["Si", 0.0, 0.5, 0.2709], ["Si", 0.25, 0.75, 0.2709], ["Si", 0.5, 0.0, 0.2709], ["Si", 0.75, 0.25, 0.2709], ["Si", 0.5, 0.5, 0.2709], ["Si", 0.75, 0.75, 0.2709], ["Si", 0.125, 0.375, 0.2258], ["Si", 0.375, 0.125, 0.2258], ["Si", 0.125, 0.875, 0.2258], ["Si", 0.375, 0.625, 0.2258], ["Si", 0.625, 0.375, 0.2258], ["Si", 0.875, 0.125, 0.2258], ["Si", 0.625, 0.875, 0.2258], ["Si", 0.875, 0.625, 0.2258], ["Si", 0.0, 0.25, 0.1806], ["Si", 0.25, 0.0, 0.1806], ["Si", 0.0, 0.75, 0.1806], ["Si", 0.25, 0.5, 0.1806], ["Si", 0.5, 0.25, 0.1806], ["Si", 0.75, 0.0, 0.1806], ["Si", 0.5, 0.75, 0.1806], ["Si", 0.75, 0.5, 0.1806], ["Si", 0.125, 0.125, 0.1355], ["Si", 0.375, 0.375, 0.1355], ["Si", 0.125, 0.625, 0.1355], ["Si", 0.375, 0.875, 0.1355], ["Si", 0.625, 0.125, 0.1355], ["Si", 0.875, 0.375, 0.1355], ["Si", 0.625, 0.625, 0.1355], ["Si", 0.875, 0.875, 0.1355], ["Si", 0.001, 0.0015, 0.089], ["Si", 0.2535, 0.2432, 0.0897], ["Si", 0.0083, 0.4921, 0.0894], ["Si", 0.2468, 0.7471, 0.0884], ["Si", 0.5012, 0.0018, 0.0915], ["Si", 0.7496, 0.2471, 0.0885], ["Si", 0.5015, 0.5019, 0.0883], ["Si", 0.7589, 0.7369, 0.0919], ["Si", 0.1242, 0.3561, 0.0428], ["Si", 0.3808, 0.1232, 0.0426], ["Si", 0.1206, 0.8739, 0.0423], ["Si", 0.3674, 0.6188, 0.0412], ["Si", 0.633, 0.3805, 0.0421], ["Si", 0.871, 0.1178, 0.0419], ["Si", 0.6254, 0.8629, 0.0538], ["Si", 0.887, 0.6164, 0.0437], ["Si", 0.9792, 0.2538, 0.9939], ["Si", 0.2773, 0.9704, 0.0005], ["Si", 0.9759, 0.7676, 0.9952], ["Si", 0.2567, 0.4691, 0.9968], ["Si", 0.4822, 0.2795, 0.0001], ["Si", 0.7579, 0.9578, 0.0054], ["Si", 0.4871, 0.7699, 0.0051], ["Si", 0.7899, 0.4752, 0.9949], ["N", 0.0874, 0.6701, 0.4775], ["O", 0.4386, 0.5574, 0.9055], ["Ti", 0.6812, 0.7674, 0.559], ["Ti", 0.8211, 0.5892, 0.607], ["O", 0.2605, 0.3243, 0.7371], ["O", 0.5774, 0.3541, 0.6296], ["O", 0.8921, 0.6896, 0.5717], ["O", 0.0857, 0.2172, 0.8721], ["Ti", 0.6244, 0.1143, 0.9264], ["O", 0.1616, 0.7727, 0.6906], ["O", 0.2208, 0.0167, 0.9539], ["O", 0.8184, 0.4483, 0.7773], ["Sc", 0.051, 0.7593, 0.8761], ["O", 0.6519, 0.0129, 0.9721], ["Ti", 0.3475, 0.0513, 0.669], ["O", 0.0504, 0.331, 0.5522], ["N", 0.9177, 0.1477, 0.6025], ["O", 0.1815, 0.4944, 0.9508], ["O", 0.4594, 0.0273, 0.6181], ["O", 0.7743, 0.113, 0.8987], ["O", 0.3305, 0.3608, 0.8808], ["O", 0.9436, 0.5138, 0.6455], ["O", 0.2791, 0.8074, 0.5031], ["O", 0.0449, 0.899, 0.5702], ["O", 0.6756, 0.5829, 0.8243], ["Ti", 0.3081, 0.7581, 0.8138], ["N", 0.899, 0.3773, 0.9704], ["Ti", 0.0665, 0.0271, 0.6019], ["O", 0.3973, 0.1861, 0.7993], ["O", 0.3705, 0.2187, 0.6604], ["O", 0.9992, 0.3134, 0.756], ["Sc", 0.6156, 0.9249, 0.6427], ["O", 0.1849, 0.4194, 0.8172], ["N", 0.5432, 0.0287, 0.8812], ["O", 0.6229, 0.6302, 0.4638], ["O", 0.2072, 0.0657, 0.7133], ["N", 0.3053, 0.525, 0.6873], ["O", 0.7506, 0.5651, 0.9523], ["Ti", 0.9054, 0.3651, 0.5266], ["Sc", 0.0051, 0.5275, 0.9315], ["N", 0.876, 0.6838, 0.7241], ["Sc", 0.5425, 0.8741, 0.7516], ["O", 0.6314, 0.2064, 0.5642], ["O", 0.671, 0.5848, 0.573], ["Sc", 0.3836, 0.8979, 0.5428], ["N", 0.6206, 0.3088, 0.7393], ["Ti", 0.0112, 0.7209, 0.7613], ["N", 0.5998, 0.0533, 0.7904], ["Ti", 0.5182, 0.1637, 0.7569], ["O", 0.1492, 0.8197, 0.8092], ["Sc", 0.918, 0.4838, 0.7131], ["Ti", 0.282, 0.5322, 0.8703], ["O", 0.5637, 0.7358, 0.959], ["Ti", 0.2278, 0.2786, 0.5576], ["O", 0.9165, 0.4311, 0.8771], ["Sc", 0.6461, 0.5119, 0.7606], ["O", 0.7156, 0.5125, 0.6952], ["O", 0.0191, 0.1722, 0.9495], ["Ti", 0.2643, 0.367, 0.667], ["Sc", 0.9728, 0.7925, 0.5198], ["O", 0.5199, 0.7876, 0.56], ["O", 0.2141, 0.9715, 0.6393], ["Ti", 0.318, 0.7039, 0.6927], ["O", 0.8343, 0.0928, 0.7281], ["Ti", 0.7486, 0.7351, 0.9354], ["Ti", 0.8537, 0.1345, 0.6649], ["Ti", 0.1101, 0.9335, 0.6939], ["O", 0.4609, 0.9987, 0.5006], ["Sc", 0.8215, 0.2513, 0.7666], ["O", 0.8721, 0.6953, 0.8934], ["O", 0.7299, 0.8452, 0.7963], ["Ti", 0.6777, 0.3476, 0.6806], ["Sc", 0.9973, 0.3464, 0.6206], ["O", 0.0764, 0.5566, 0.754], ["Sc", 0.6155, 0.4113, 0.5604], ["O", 0.6289, 0.1295, 0.4634], ["O", 0.9232, 0.4917, 0.4908], ["O", 0.9588, 0.9455, 0.4869], ["O", 0.2845, 0.081, 0.867], ["O", 0.5895, 0.3657, 0.8692], ["O", 0.041, 0.7096, 0.9502], ["Sc", 0.482, 0.7425, 0.8988], ["N", 0.0535, 0.9546, 0.874], ["O", 0.102, 0.2846, 0.6759], ["Ti", 0.8356, 0.9405, 0.7541], ["O", 0.3834, 0.8683, 0.9859], ["O", 0.5971, 0.682, 0.7408], ["Sc", 0.9156, 0.2413, 0.8947], ["O", 0.813, 0.255, 0.8314], ["N", 0.8399, 0.8428, 0.977], ["N", 0.0038, 0.9046, 0.749], ["O", 0.3779, 0.3835, 0.9814], ["O", 0.8242, 0.4129, 0.5777], ["O", 0.1146, 0.128, 0.4639], ["Ti", 0.5062, 0.2006, 0.6075], ["Sc", 0.7098, 0.9936, 0.8455], ["Ti", 0.7252, 0.7072, 0.6991], ["O", 0.8045, 0.2596, 0.4966], ["O", 0.8815, 0.0188, 0.809], ["N", 0.7172, 0.9268, 0.5828], ["O", 0.7231, 0.7221, 0.6374], ["Sc", 0.7501, 0.419, 0.8471], ["O", 0.4673, 0.0378, 0.7157], ["Sc", 0.2596, 0.5068, 0.7596], ["O", 0.1289, 0.1248, 0.7905], ["Ti", 0.7555, 0.0935, 0.5816], ["O", 0.9835, 0.9961, 0.6618], ["N", 0.8444, 0.3042, 0.6808], ["Ti", 0.4769, 0.3856, 0.9101], ["Ti", 0.4351, 0.0375, 0.8357], ["O", 0.2981, 0.7271, 0.8764], ["O", 0.7691, 0.7762, 0.5028], ["O", 0.4411, 0.8171, 0.6809], ["N", 0.9432, 0.6867, 0.8158], ["Ti", 0.7686, 0.7173, 0.8373], ["O", 0.4003, 0.2752, 0.5728], ["O", 0.2589, 0.2946, 0.4984], ["Ti", 0.053, 0.9843, 0.8107], ["N", 0.5422, 0.255, 0.9484], ["O", 0.3535, 0.5755, 0.8172], ["O", 0.3143, 0.697, 0.7524], ["Sc", 0.0146, 0.4908, 0.8192], ["O", 0.5278, 0.446, 0.5057], ["Ti", 0.1402, 0.0741, 0.905], ["Sc", 0.2383, 0.2442, 0.8347], ["N", 0.6673, 0.7956, 0.8825], ["O", 0.1097, 0.5761, 0.873], ["N", 0.6955, 0.1076, 0.643], ["O", 0.7, 0.8838, 0.7076], ["N", 0.4308, 0.871, 0.812], ["O", 0.2016, 0.3829, 0.6107], ["Ti", 0.1299, 0.2246, 0.7352], ["O", 0.1837, 0.1264, 0.5717]]}, "definitions": "The barrier for holes is the channel's valence edge less the insulator's, and that for electrons is the insulator's conduction edge less the channel's. By our own rule, the glass's valence edge passes over one filled level for every 20 anions, which in oxides usually puts it 0.2 to 0.7 eV under the highest, and with nitrogen can put it further. Its conduction edge passes over up to as many empty levels that are spread over fewer than ten atoms.", "run_times": ["r²SCAN and HSE06 on the channel's crystal in our DFT code (8 atoms): 26 s on 16 vCPUs (Intel Xeon).", "melt, quench and vibrations of the glass with PET-MAD, 6 runs (106 atoms): 2,267 to 3,290 s each on 4 vCPUs (AMD EPYC).", "r²SCAN relaxation of the glass in our DFT code, 6 runs (106 atoms): 126 to 557 s each on 16 vCPUs (AMD EPYC, Intel Xeon).", "levels of the glass in our DFT code, once with HSE06 and twice with dielectric-dependent PBE0, 6 runs (106 atoms): 236 to 696 s each on 16 vCPUs (AMD EPYC, Intel Xeon).", "melt and quench of the insulator on the channel with PET-MAD, 10 runs (221 atoms): 490 to 2,471 s each on 16 vCPUs (AMD EPYC, Intel Xeon).", "r²SCAN relaxation of the stack in our DFT code, 10 runs (221 atoms): 109 to 397 s each on 16 vCPUs (AMD EPYC, Intel Xeon)."]}